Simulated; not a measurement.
{"formula": "AgSbO(SeO3)2", "space_group": "Cmcm", "property": "surface energy and band edges", "of": {"face": "(1 1 0)", "termination": "O, with half a plane of Ag at 0.67 Å, Se at 0.85 Å and 3 O at 1.90 Å beneath it as cut"}, "method": {"name": "r²SCAN+rVV10 on a slab, with HSE06 for the band edges that are marked so", "program": "dft", "known_error": "In our tests on ten faces, ionisation energies were on average 0.4 eV off in HSE06 and 0.8 in r²SCAN, and up to 1.1 and 1.7 too low (MgO), and seven faces' affinities 0.3 and 0.4 eV off on average, and up to 0.9 and 1.2; the surface energy is untested."}, "notes": ["Layers, chains or molecules can stay where the learned potential left them, with forces under the limit, so the outer atoms' moves are unsure.", "The cut isn't flat, but goes round some atoms.", "The cut breaks 8.4 Ag–O (2.44 Å) bonds per nm², besides 8.4 Ag–O (2.92 Å) contacts, for the two new faces together.", "The slab is bare and stoichiometric. A learned potential (PET-OMat) chose its cut and starting positions, from which r²SCAN+rVV10 relaxed it, with its middle held. A reconstruction may have been missed.", "The values leave out spin–orbit coupling.", "The remaining notes are on the crystal's structure and ground state.", "r²SCAN+rVV10 puts Cu's and Ag's filled d levels too high, so such a compound's gap is typically 0.8 to 1.5 eV too narrow, and can close."], "caution": "Some of these results are doubtful; see the notes after them.", "structure": {"cell": {"a": 10.713, "b": 7.802, "c": 7.149}, "sites": [["Ag", "4a", 0, 0, 0], ["Sb", "4b", 0, 0.5, 0], ["Se", "8g", 0.2122, 0.2418, 0.25], ["O", "4c", 0, 0.5945, 0.25], ["O", "8g", 0.1516, 0.046, 0.25], ["O", "16h", 0.1305, 0.3252, 0.056]], "relaxed_in": "r²SCAN+rVV10", "starting_structure": "a guess, made by putting other elements into another crystal's structure, and relaxing or resizing it with learned potentials", "slab": {"atoms": 66, "thickness_A": 18.9, "surface_cell": {"a": 6.63, "b": 7.15, "gamma": 90.0}}}, "values": {"surface_energy_J_per_m2": 0.52, "ionisation_energy_eV": 6.21, "electron_affinity_eV": 4.03, "ionisation_energy_hse06_eV": 7.0, "electron_affinity_hse06_eV": 3.73, "gap_at_face_eV": 2.18, "tensile_surface_stress_averaged_over_directions_N_per_m": -0.1, "outer_atoms_move_out_from_slab_middle_A": {"O": 0.31}}, "ground_state": {"method": "r²SCAN+rVV10", "program": "dft", "energy_above_hull_meV_per_atom": 0, "magnetic_order": "none"}, "notes_on_the_results": {"notes": ["Relaxing moves Ag atoms by up to 1.8 Å, so the values are of a face that has rearranged, and may no longer end as it was cut."]}, "run_times": {"this_property": ["The learned potential PET-OMat, first guess at the structure, which DFT may not use (22 atoms): 13 s on 4 vCPUs (AMD EPYC).", "The learned potential PET-OMat, screening and relaxations of candidate slabs, 3 runs: from 5.2 min (at most 128 atoms, 1 face) to 9.8 min (at most 128 atoms, 12 faces) on 16 vCPUs (Intel Xeon), summing to 21 min.", "r²SCAN+rVV10 relaxation in a fixed cell, 4 runs (9 k-points, cell with vacuum): from 19 s (44 atoms, 6 steps) to 36 s (66 atoms, 6 steps) on 16 vCPUs (AMD EPYC), summing to 1.8 min.", "r²SCAN+rVV10 single point, 4 runs (cell with vacuum): from 13 s (66 atoms, 9 k-points) to 37 s (66 atoms, 12 k-points) on 16 vCPUs, summing to 92 s.", "r²SCAN+rVV10 single point, 4 runs: from 12 s (22 atoms, 48 k-points) to 33 s (44 atoms, 4 k-points, cell with vacuum) on 4 vCPUs (AMD EPYC), summing to 80 s.", "r²SCAN+rVV10 single point with band energies, 2 runs (66 atoms, bands at 16 k-points, cell with vacuum): 33 s (9 k-points) and 53 s (12 k-points) on 16 vCPUs (AMD EPYC).", "r²SCAN+rVV10 single point with band energies, 2 runs (22 atoms, bands at 1 k-point): 12 s (36 k-points) and 13 s (48 k-points) on 4 vCPUs (AMD EPYC).", "HSE06 single point with band energies (22 atoms, 48 k-points, bands at 2 k-points): 44 s on 16 vCPUs (AMD EPYC).", "HSE06 single point, 2 runs (44 atoms, 4 k-points, cell with vacuum): 39 to 47 s each on 16 vCPUs (AMD EPYC).", "Together these used 7.7 vCPU-hours.", "These runs were for 2 cuts of its faces together."]}}